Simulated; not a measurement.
{"formula": "K8ZnTl10", "space_group": "P4/nnc", "property": "electric field gradients and quadrupole couplings", "method": {"name": "r²SCAN", "program": "dft", "known_error": "In our tests on 74 crystals, 83 quadrupole couplings of various elements lay typically 10% from the measured ones, and within 25% four times in five, though small ones can be far off."}, "notes": ["The gradients are for atoms at rest. Vzz is the tensor's principal value of largest size. A coupling is the size of eQVzz/h, for the isotope's tabulated quadrupole moment Q (Stone, IAEA, INDC(NDS)-0833, 2021). A site's number counts its element's sites in the structure's order.", "Spin–orbit coupling is left out, which can move the gradients at and beside Tl. In our tests it moved some heavy elements' by next to nothing, and Bi's in Bi₂Se₃ by over half.", "We haven't compared a gradient at Tl1 and Tl2 with measurement, so the known error doesn't cover it.", "The remaining notes are on the crystal's structure and ground state.", "With spin–orbit coupling a gap in r²SCAN is usually too narrow, so it needn't be nearer the real one than the gap without."], "caution": "Some of these results are doubtful; see the notes after them.", "structure": {"origin_choice": 2, "cell": {"a": 10.326, "c": 13.855}, "sites": [["K", "16k", 0.0462, 0.6752, 0.1041], ["Zn", "2a", 0.25, 0.25, 0.25], ["Tl", "4e", 0.25, 0.25, 0.041], ["Tl", "16k", 0.0104, 0.1552, 0.3389]], "relaxed_in": "r²SCAN", "starting_structure": "a measured one from the Crystallography Open Database"}, "values": {"sites": {"K": {"Vzz_1e21_V_per_m2": 2.19, "asymmetry": 0.59, "isotope": "39K", "quadrupole_coupling_size_MHz": 3.19, "highest_NQR_line_MHz": 1.68}, "Zn": {"Vzz_1e21_V_per_m2": 0.006, "asymmetry": 0.0, "Vzz_axis": "along c (towards a neighbouring Tl)", "isotope": "67Zn", "quadrupole_coupling_size_MHz": 0.017, "highest_NQR_line_MHz": 0.005}, "Tl1": {"Vzz_1e21_V_per_m2": 2.16, "asymmetry": 0.0}, "Tl2": {"Vzz_1e21_V_per_m2": 12.5, "asymmetry": 0.91}}}, "ground_state": {"method": "r²SCAN", "program": "dft", "energy_above_hull_meV_per_atom": 0, "magnetic_order": "none"}, "notes_on_the_results": {"notes": ["Where the asymmetry is near 1, Vzz's sign and axis say little.", "The remaining notes are on the crystal's structure and ground state.", "In r²SCAN, a gap as narrow as this crystal's is often half the real one, or less.", "Spin–orbit coupling takes the ground state's density of states at the Fermi level from 0.00 to 0.21 per eV per atom."]}, "run_times": {"this_property": ["r²SCAN single point with electric field gradients (38 atoms, 36 k-points): 24 s on 16 vCPUs (AMD EPYC)."]}}